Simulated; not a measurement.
{"formula": "AgInTeSe", "space_group": "Cc", "property": "surface energy and band edges", "of": {"face": "(0 1 0)", "termination": "InTeSe, with Ag at 0.18 Å beneath it as cut"}, "method": {"name": "r²SCAN+rVV10 on a slab, with HSE06 for the band edges that are marked so", "program": "dft", "known_error": "In our tests on ten faces, ionisation energies were on average 0.4 eV off in HSE06 and 0.8 in r²SCAN, and up to 1.1 and 1.7 too low (MgO), and seven faces' affinities 0.3 and 0.4 eV off on average, and up to 0.9 and 1.2; the surface energy is untested."}, "notes": ["The cut breaks 3.7 Ag–Te (2.78 Å) and 3.7 In–Se (2.62 Å) bonds per nm², for the two new faces together.", "The slab is bare and stoichiometric. A learned potential (PET-OMat) chose its cut and starting positions, from which r²SCAN+rVV10 relaxed it, with its middle held. A reconstruction may have been missed.", "The remaining notes are on the crystal's structure and ground state.", "r²SCAN+rVV10 puts Cu's and Ag's filled d levels too high, so such a compound's gap is typically 0.6 to 1.1 eV too narrow, and can close.", "With spin–orbit coupling a gap in r²SCAN+rVV10 is usually too narrow, so it needn't be nearer the real one than the gap without."], "structure": {"cell": {"a": 8.888, "b": 8.899, "c": 7.527, "beta": 125.23}, "sites": [["Ag", "4a", 0, 0.1396, 0], ["In", "4a", 0.0198, 0.383, 0.4984], ["Te", "4a", 0.135, 0.1214, 0.7482], ["Se", "4a", 0.1362, 0.3796, 0.2495]], "relaxed_in": "r²SCAN+rVV10", "starting_structure": "a calculated one from the Open Quantum Materials Database", "slab": {"atoms": 40, "thickness_A": 22.2, "surface_cell": {"a": 7.53, "b": 7.65, "gamma": 108.3}}}, "values": {"surface_energy_J_per_m2": 0.42, "ionisation_energy_eV": 5.4, "electron_affinity_eV": 4.95, "ionisation_energy_hse06_eV": 5.69, "electron_affinity_hse06_eV": 4.76, "gap_at_face_eV": 0.44, "tensile_surface_stress_averaged_over_directions_N_per_m": 0.6, "outer_atoms_move_out_from_slab_middle_A": {"Se": 0.4, "Te": 0.05, "In": -0.66}}, "ground_state": {"method": "r²SCAN+rVV10", "program": "dft", "energy_above_hull_meV_per_atom": 7, "magnetic_order": "none"}, "notes_on_the_results": {"notes": ["The values leave out spin–orbit coupling, which takes the crystal's gap from 0.44 to 0.34 eV, and can move both band edges.", "Another cut of this face gives 0.41 J/m²."]}, "run_times": {"this_property": ["The learned potential PET-OMat, first guess at the structure, which DFT may not use (8 atoms): 16 s on 4 vCPUs (Intel Xeon).", "The learned potential PET-OMat, screening and relaxations of candidate slabs, 3 runs (at most 128 atoms): from 43 s (1 face) to 5.5 min (14 faces) on 16 vCPUs, summing to 7.1 min.", "r²SCAN+rVV10 relaxation in a fixed cell, 12 runs (cell with vacuum): from 31 s (24 atoms, 9 k-points, 5 steps) to 2.2 min (32 atoms, 12 k-points, 6 steps) on 16 vCPUs (Intel Xeon), summing to 11 min.", "r²SCAN+rVV10 single point, 22 runs (cell with vacuum): from 17 s (24 atoms, 9 k-points) to 89 s (32 atoms, 20 k-points) on 16 vCPUs (Intel Xeon), summing to 17 min.", "r²SCAN+rVV10 single point, 3 runs (8 atoms): from 21 s (128 k-points) to 44 s (120 k-points) on 4 vCPUs (Intel Xeon), summing to 94 s.", "r²SCAN+rVV10 single point with band energies, 6 runs (bands at 20 k-points, cell with vacuum): from 75 s (32 atoms, 20 k-points) to 2.5 min (40 atoms, 16 k-points) on 16 vCPUs (Intel Xeon), summing to 11 min.", "r²SCAN+rVV10 single point with band energies (8 atoms, 75 k-points, bands at 1 k-point): 22 s on 4 vCPUs (Intel Xeon).", "HSE06 single point with band energies (8 atoms, 75 k-points, bands at 1 k-point): 35 s on 16 vCPUs (Intel Xeon).", "HSE06 single point (8 atoms, 75 k-points): 1.8 min on 16 vCPUs (AMD EPYC).", "HSE06 single point, 6 runs (24 atoms, 9 k-points, cell with vacuum): 1.9 to 2.5 min each on 16 vCPUs (Intel Xeon), summing to 14 min.", "Together these used 17 vCPU-hours.", "These runs were for 6 cuts of its faces together."]}}